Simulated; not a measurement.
{"formula": "C16H14CuI2N2O5", "space_group": "P-1", "property": "electric field gradients and quadrupole couplings", "method": {"name": "r²SCAN+rVV10", "program": "dft", "known_error": "In our tests on 74 crystals, none a known magnet or with a U, 83 quadrupole couplings lay typically 10% from the measured ones, but small ones can be far off, and in four salts with nearly degenerate d orbitals Fe's Mössbauer splittings were mostly 1.6 to 3 times too large."}, "notes": ["The gradients are for atoms at rest. Vzz is the tensor's principal value of largest size. A coupling is the size of eQVzz/h, for the isotope's tabulated quadrupole moment Q (Stone, IAEA, INDC(NDS)-0833, 2021). A site's number counts its element's sites in the structure's order.", "Spin–orbit coupling is left out, which can move the gradients at and beside I. In our tests it moved some heavy elements' by next to nothing, and Bi's in Bi₂Se₃ by over half.", "The gradients are those of the magnetic state, whose order, uneven filling of the orbitals or slight distortion can give a site a gradient or an asymmetry that the structure's symmetry forbids. Where it makes a site's atoms differ, the largest is given. An NQR line leaves out the hyperfine field of that order, which would split it.", "Our tests had no ²H, and no ¹⁴N in a molecule. Where water or a CH₃, NH₃ or NH₄ group turns, a measured coupling is an average, and can be far smaller.", "The remaining notes are on the crystal's structure and ground state.", "r²SCAN binds monovalent Cu in oxides too weakly against divalent Cu and the metal, by about 0.1 eV for each Cu atom in our test against measurement. So it makes Cu₂O unstable against CuO and Cu, though the real one is stable. r²SCAN binds monovalent Cu in halides too weakly against divalent Cu and the metal, by 0.3 to 0.5 eV for each Cu atom in our tests against measurement. So it makes the real CuCl, CuBr and CuI unstable, and halides with less Cu too stable.", "Without a U, the gap in r²SCAN+rVV10 of a compound with moments on an open d shell can be several times too narrow.", "r²SCAN+rVV10 can choose the wrong magnetic order, or give one to a crystal that really has none."], "caution": "Some of these results are doubtful; see the notes after them.", "values": {"sites": {"N1": {"Vzz_1e21_V_per_m2": -5.36, "asymmetry": 0.05, "isotope": "14N", "quadrupole_coupling_size_MHz": 2.65, "highest_NQR_line_MHz": 2.02}, "N2": {"Vzz_1e21_V_per_m2": -5.51, "asymmetry": 0.04, "isotope": "14N", "quadrupole_coupling_size_MHz": 2.73, "highest_NQR_line_MHz": 2.07}, "H1": {"Vzz_1e21_V_per_m2": 2.62, "asymmetry": 0.02, "isotope": "2H", "quadrupole_coupling_size_MHz": 0.181, "highest_NQR_line_MHz": 0.137}, "H2": {"Vzz_1e21_V_per_m2": 2.69, "asymmetry": 0.04, "isotope": "2H", "quadrupole_coupling_size_MHz": 0.186, "highest_NQR_line_MHz": 0.141}, "H3": {"Vzz_1e21_V_per_m2": 2.79, "asymmetry": 0.06, "isotope": "2H", "quadrupole_coupling_size_MHz": 0.193, "highest_NQR_line_MHz": 0.147}, "H4": {"Vzz_1e21_V_per_m2": 3.36, "asymmetry": 0.09, "isotope": "2H", "quadrupole_coupling_size_MHz": 0.232, "highest_NQR_line_MHz": 0.179}, "H5": {"Vzz_1e21_V_per_m2": 2.89, "asymmetry": 0.06, "isotope": "2H", "quadrupole_coupling_size_MHz": 0.199, "highest_NQR_line_MHz": 0.152}, "H6": {"Vzz_1e21_V_per_m2": 2.75, "asymmetry": 0.03, "isotope": "2H", "quadrupole_coupling_size_MHz": 0.19, "highest_NQR_line_MHz": 0.144}, "H7": {"Vzz_1e21_V_per_m2": 2.79, "asymmetry": 0.05, "isotope": "2H", "quadrupole_coupling_size_MHz": 0.193, "highest_NQR_line_MHz": 0.147}, "H8": {"Vzz_1e21_V_per_m2": 2.87, "asymmetry": 0.06, "isotope": "2H", "quadrupole_coupling_size_MHz": 0.199, "highest_NQR_line_MHz": 0.152}, "H9": {"Vzz_1e21_V_per_m2": 2.85, "asymmetry": 0.14, "isotope": "2H", "quadrupole_coupling_size_MHz": 0.197, "highest_NQR_line_MHz": 0.155}, "H10": {"Vzz_1e21_V_per_m2": 2.78, "asymmetry": 0.04, "isotope": "2H", "quadrupole_coupling_size_MHz": 0.192, "highest_NQR_line_MHz": 0.146}, "H11": {"Vzz_1e21_V_per_m2": 2.75, "asymmetry": 0.06, "isotope": "2H", "quadrupole_coupling_size_MHz": 0.19, "highest_NQR_line_MHz": 0.145}, "H12": {"Vzz_1e21_V_per_m2": 2.83, "asymmetry": 0.07, "isotope": "2H", "quadrupole_coupling_size_MHz": 0.195, "highest_NQR_line_MHz": 0.15}, "H13": {"Vzz_1e21_V_per_m2": 2.8, "asymmetry": 0.05, "isotope": "2H", "quadrupole_coupling_size_MHz": 0.193, "highest_NQR_line_MHz": 0.147}, "H14": {"Vzz_1e21_V_per_m2": 2.74, "asymmetry": 0.06, "isotope": "2H", "quadrupole_coupling_size_MHz": 0.189, "highest_NQR_line_MHz": 0.145}, "Cu": {"Vzz_1e21_V_per_m2": -13.1, "asymmetry": 0.97, "isotope": "63Cu", "quadrupole_coupling_size_MHz": 69.8, "highest_NQR_line_MHz": 40.1}, "C1": {"Vzz_1e21_V_per_m2": 3.52, "asymmetry": 0.35}, "C2": {"Vzz_1e21_V_per_m2": 3.45, "asymmetry": 0.74}, "C3": {"Vzz_1e21_V_per_m2": 4.12, "asymmetry": 0.18}, "C4": {"Vzz_1e21_V_per_m2": 4.19, "asymmetry": 0.3}, "C5": {"Vzz_1e21_V_per_m2": 2.77, "asymmetry": 0.15}, "C6": {"Vzz_1e21_V_per_m2": 3.09, "asymmetry": 0.22}, "C7": {"Vzz_1e21_V_per_m2": -2.34, "asymmetry": 0.8}, "C8": {"Vzz_1e21_V_per_m2": 2.86, "asymmetry": 0.38}, "C9": {"Vzz_1e21_V_per_m2": -2.31, "asymmetry": 0.85}, "C10": {"Vzz_1e21_V_per_m2": 2.97, "asymmetry": 0.35}, "C11": {"Vzz_1e21_V_per_m2": 2.86, "asymmetry": 0.16}, "C12": {"Vzz_1e21_V_per_m2": 2.78, "asymmetry": 0.16}, "C13": {"Vzz_1e21_V_per_m2": 4.18, "asymmetry": 0.17}, "C14": {"Vzz_1e21_V_per_m2": 3.65, "asymmetry": 0.39}, "C15": {"Vzz_1e21_V_per_m2": 3.76, "asymmetry": 0.2}, "C16": {"Vzz_1e21_V_per_m2": 3.35, "asymmetry": 0.76}, "O1": {"Vzz_1e21_V_per_m2": 10.2, "asymmetry": 0.67, "isotope": "17O", "quadrupole_coupling_size_MHz": 6.34, "highest_NQR_line_MHz": 1.77}, "O2": {"Vzz_1e21_V_per_m2": -13.9, "asymmetry": 0.2, "isotope": "17O", "quadrupole_coupling_size_MHz": 8.62, "highest_NQR_line_MHz": 2.57}, "O3": {"Vzz_1e21_V_per_m2": -11.2, "asymmetry": 0.93, "isotope": "17O", "quadrupole_coupling_size_MHz": 6.95, "highest_NQR_line_MHz": 1.86}, "O4": {"Vzz_1e21_V_per_m2": 11.0, "asymmetry": 0.66, "isotope": "17O", "quadrupole_coupling_size_MHz": 6.79, "highest_NQR_line_MHz": 1.9}, "O5": {"Vzz_1e21_V_per_m2": -13.1, "asymmetry": 0.37, "isotope": "17O", "quadrupole_coupling_size_MHz": 8.14, "highest_NQR_line_MHz": 2.38}, "I1": {"Vzz_1e21_V_per_m2": 109, "asymmetry": 0.06, "isotope": "127I", "quadrupole_coupling_size_MHz": 1816, "highest_NQR_line_MHz": 545}, "I2": {"Vzz_1e21_V_per_m2": 107, "asymmetry": 0.07, "isotope": "127I", "quadrupole_coupling_size_MHz": 1784, "highest_NQR_line_MHz": 534}}}, "structure": {"cell": {"a": 9.194, "b": 10.537, "c": 11.034, "alpha": 66.42, "beta": 67.1, "gamma": 72.82}, "sites": [["N", "2i", 0.1037, 0.1767, 0.0152], ["N", "2i", 0.3972, 0.1464, 0.8463], ["H", "2i", 0.0781, 0.4097, 0.4451], ["H", "2i", 0.1045, 0.1398, 0.7155], ["H", "2i", 0.0998, 0.6953, 0.9072], ["H", "2i", 0.1186, 0.4478, 0.0745], ["H", "2i", 0.1474, 0.6985, 0.1981], ["H", "2i", 0.1743, 0.3746, 0.2815], ["H", "2i", 0.2412, 0.8912, 0.7332], ["H", "2i", 0.2415, 0.9966, 0.3208], ["H", "2i", 0.2818, 0.4858, 0.9582], ["H", "2i", 0.3288, 0.4553, 0.4237], ["H", "2i", 0.3485, 0.2176, 0.1613], ["H", "2i", 0.42, 0.669, 0.0314], ["H", "2i", 0.4124, 0.7656, 0.3078], ["H", "2i", 0.477, 0.395, 0.5061], ["Cu", "2i", 0.2391, 0.3184, 0.8716], ["C", "2i", 0.0466, 0.4737, 0.7096], ["C", "2i", 0.0423, 0.8029, 0.8985], ["C", "2i", 0.0456, 0.0511, 0.7897], ["C", "2i", 0.0614, 0.4006, 0.3567], ["C", "2i", 0.1109, 0.9247, 0.121], ["C", "2i", 0.121, 0.9149, 0.7997], ["C", "2i", 0.1798, 0.0433, 0.0247], ["C", "2i", 0.2021, 0.7886, 0.1224], ["C", "2i", 0.3374, 0.027, 0.9318], ["C", "2i", 0.3521, 0.7726, 0.0314], ["C", "2i", 0.3614, 0.9933, 0.2479], ["C", "2i", 0.424, 0.892, 0.9333], ["C", "2i", 0.4205, 0.1156, 0.1612], ["C", "2i", 0.4316, 0.5431, 0.7198], ["C", "2i", 0.4486, 0.3949, 0.4193], ["C", "2i", 0.4559, 0.8636, 0.2417], ["O", "2i", 0.0554, 0.4686, 0.8251], ["O", "2i", 0.1176, 0.3835, 0.652], ["O", "2i", 0.2263, 0.4062, 0.0281], ["O", "2i", 0.3939, 0.4338, 0.7236], ["O", "2i", 0.3857, 0.593, 0.8156], ["I", "2i", 0.0539, 0.7815, 0.5579], ["I", "2i", 0.4278, 0.1833, 0.4598]], "relaxed_in": "r²SCAN+rVV10", "starting_structure": "a measured one from the Crystallography Open Database"}, "ground_state": {"method": "r²SCAN+rVV10", "program": "dft", "energy_above_hull_meV_per_atom": 229, "magnetic_order": "ferromagnetic", "kind_of_order_is_decided_in_this_method": false}, "notes_on_the_results": {"notes": ["By Löwdin's projections, Cu's d orbitals hold 9.29 electrons, and dxy + dx²−y² − (dxz + dyz)/2 − dz² is −0.56, with z along the axis of Vzz. These counts move charge from anions to cations, so they compare only between sites with like neighbours, and to about 0.03 electron. A positive imbalance makes Vzz more positive, but uneven p orbitals, which aren't counted, often outweigh it.", "Where the asymmetry is near 1, Vzz's sign and axis say little.", "The remaining notes are on the crystal's structure and ground state.", "Its volume ends 5% smaller than in the measured structure from which it began. The calculation leaves out thermal and zero-point expansion.", "The magnetic order is undecided, since the lowest states are too close to rank with confidence."]}, "run_times": {"this_property": ["r²SCAN+rVV10 single point with electric field gradients (80 atoms, 48 k-points, spin-polarised): 2.7 min on 16 vCPUs (Intel Xeon).", "r²SCAN+rVV10 single point (80 atoms, 48 k-points, spin-polarised): 4.4 min on 16 vCPUs (Intel Xeon).", "Together these used 1.9 vCPU-hours."]}}